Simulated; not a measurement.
{"formula": "K3AmSb2O6", "space_group": "P-3m1", "property": "relaxed structure and formation energy", "method": {"name": "r²SCAN", "program": "dft", "known_error": "On compounds of Pa to Cm in our tests, with or without rVV10, it missed over 50 measured formation enthalpies by 0.07 to 0.08 eV per atom and 147 volumes by 2.2% on average."}, "notes": ["DFT took every step of the relaxation. No distortion of lower symmetry was looked for, except any that an order of spins or orbitals brings, so the crystal may be unstable against one.", "The values with spin–orbit coupling rest on a further run, with no atom moved and the spins started along c. All the others leave it out. With Pa to Cm we haven't tested the coupling's effect on the formation energy against measurement, and it can differ much between functionals and between programs.", "The hull is built from a list of measured and predicted phases of these elements, in the same method. Most of those were relaxed by a learned potential and then loosely by DFT, which in a few left the potential's cell as it was.", "In our tests the cohesive energies of Th to Cm missed by up to 1 eV per atom.", "The density takes Am's mass number as 243.", "A label such as K1 counts that element's sites, in the structure's order.", "Our list of phases has no other structure of this formula, so none was compared.", "Nearly all the compounds of Am from which the hull is built are copies of like elements' compounds, so a missing competing phase is likelier than usual.", "A partly filled 5f shell has several states in r²SCAN, and a calculation can end in one that is up to 0.1 eV per atom above the lowest, with another gap and another ranking of the magnetic orders. In our tests against measurement, r²SCAN bound trivalent americium too weakly, by about 0.8 eV for each Am atom, and tetravalent by 0.4. So it can make americium divalent where it really isn't.", "The moments on americium are the spins alone, without the orbital moment. In trivalent americium, the usual kind, the orbital moment cancels the spin, so americium may really have no moment.", "Americium has no stable isotope, so this crystal is radioactive.", "Its two gaps alone don't show whether spin–orbit coupling has inverted the bands.", "With spin–orbit coupling a gap in r²SCAN is usually too narrow, unless the bands are inverted, so it needn't be nearer the real one than the gap without.", "r²SCAN can choose the wrong magnetic order, or give one to a crystal that really has none."], "caution": "Some of these results are doubtful; see the notes after them.", "structure": {"cell": {"a": 6.162, "c": 7.125}, "sites": [["K", "1a", 0, 0, 0], ["K", "2d", "1/3", "2/3", 0.3573], ["Am", "1b", 0, 0, 0.5], ["Sb", "2d", "1/3", "2/3", 0.8288], ["O", "6i", 0.1754, 0.8246, 0.6953]], "relaxed_in": "r²SCAN", "before_relaxation": {"source": "a guess, made by putting other elements into another crystal's structure, with its cell estimated from like compounds, by learned potentials and a fit to DFT's volumes", "space_group": "P-3m1", "cell": {"a": 6.142, "c": 7.23}, "sites": [["K", "1a", 0, 0, 0], ["K", "2d", "1/3", "2/3", 0.3544], ["Am", "1b", 0, 0, 0.5], ["Sb", "2d", "1/3", "2/3", 0.824], ["O", "6i", 0.1737, 0.8263, 0.693]]}}, "values": {"formation_energy_eV_per_atom": -2.02, "energy_above_hull_meV_per_atom": 0, "cohesive_energy_eV_per_atom": 4.27, "band_gap_eV": 0.49, "gap_is_direct": false, "least_direct_gap_eV": 0.66, "density_g_per_cm3": 4.96, "volume_Å3_per_atom": 19.52, "magnetic_order": "ferromagnetic", "kind_of_order_is_decided_in_this_method": false, "net_moment_μB_per_formula_unit": 6.0, "formation_energy_with_spin_orbit_eV_per_atom": -2.029, "band_gap_with_spin_orbit_eV": 0.2, "dimensions_of_bonding": 3, "is_polar": false, "nearest_neighbours_Å": {"Sb–O": 1.94, "Am–O": 2.33, "K–O": 2.87}, "neighbours": {"K1": "6 O at 2.87 Å", "K2": "9 O (3 at 2.94 and 6 at 3.11 Å)", "Am": "6 O at 2.33 Å [AmO₆ octahedron]", "Sb": "3 O at 1.94 Å [SbO₃ trigonal pyramid]", "O": "1 Sb at 1.94 Å, 1 Am at 2.33 Å and 4 K (1 at 2.87, 1 at 2.94 and 2 at 3.11 Å)"}, "shortest_distances_of_other_pairs_Å": {"K–Sb": 3.36, "K–Am": 3.56}, "lowest_mixture_of_other_formulas": [{"formula": "K4Sb2O5", "space_group": "Pnma", "share_of_atoms": 0.611, "formation_energy_eV_per_atom": -1.679, "structure_is_from": "the Materials Project"}, {"formula": "Am6SbO12", "space_group": "R-3", "share_of_atoms": 0.264, "formation_energy_eV_per_atom": -2.997, "structure_is_by_analogy": true}, {"formula": "KSbO2", "space_group": "C2/c", "share_of_atoms": 0.111, "formation_energy_eV_per_atom": -1.654, "structure_is_from": "the Materials Project"}, {"formula": "Sb", "share_of_atoms": 0.014}], "energy_above_that_mixture_meV_per_atom": -19}, "notes_on_the_results": {"notes": ["Through its 6 O, Am shares corners with 6 Sb. Through its 3 O, Sb shares corners with 3 Am. That count leaves out K.", "The formation energy is relative to bcc K, distorted double hcp Am (antiferromagnetic in r²SCAN, unlike the real metal), rhombohedral Sb and O₂ molecules.", "The relaxed crystal is itself among the listed phases, one built by analogy with a form of K₃SmSb₂O₆.", "The magnetic order is undecided, since the lowest states are too close to rank with confidence.", "The gap depends on the order: in r²SCAN and on the same k-points, another state, with opposed spins and no net moment, has a gap that is 0.09 eV wider.", "The band gap is indirect, from A to H. Both edges of the gap belong to the majority spin. The least direct gap within one spin lies at H. r²SCAN puts the filled 5f levels of americium too high and the empty ones too low, so the real gap may be much wider than r²SCAN's, as it was by 1.5 to 2 eV in our tests of three dioxides."]}, "run_times": {"relaxation_and_ground_state": ["r²SCAN single point, 5 runs (spin-polarised): from 28 s (12 atoms, 4×4×4 k-mesh, light settings) to 91 s (12 atoms, 6×6×6 k-mesh) on 4 vCPUs (Intel Xeon), summing to 4.3 min.", "r²SCAN single point, 3 runs (24 atoms, spin-polarised): from 21 s to 29 s (both of those: 32 k-points, light settings) on 16 vCPUs (Intel Xeon), summing to 72 s.", "r²SCAN relaxation (12 atoms, 100 k-points, spin-polarised, 6 steps): 60 s on 16 vCPUs (Intel Xeon).", "r²SCAN single point with band energies, 2 runs (12 atoms, 6×6×6 k-mesh, spin-polarised): 40 s (bands at 6 k-points) and 52 s (bands at 76 k-points) on 16 vCPUs (Intel Xeon).", "r²SCAN single point with band energies (12 atoms, 4×4×4 k-mesh, bands at 18 k-points, spin-polarised): 48 s on 4 vCPUs (Intel Xeon).", "r²SCAN+SOC single point with band energies, 2 runs (12 atoms, 4×4×4 k-mesh): 86 s (bands at 18 k-points) and 4.6 min (with a search for the band edges over many further k-points) on 16 vCPUs (Intel Xeon).", "Together these used 2.9 vCPU-hours."]}}